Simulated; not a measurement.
{"material": "amorphous Zr₄₆Hf₂₄Ti₁₆Lu₁₄ oxide", "nominal_atomic_percent": {"Hf": 8.19, "Lu": 4.78, "O": 65.87, "Ti": 5.46, "Zr": 15.7}, "how_its_cells_were_made": "The learned potential PET-MAD-S 1.6 cooled 6 melts of about 100 atoms (starting temperature 3800 to 4500 K) at 84 to 98 K/ps, with its pressure corrected to DFT's, to 45% of their starting temperature, and then to 300 K in a few ps. VASP, in r²SCAN+rVV10 without spin, then relaxed each glass's atoms and volume at 0 K. Springs kept the hot anions from pairing. So fast a quench leaves more disorder than a real glass has, and the composition may really crystallise or unmix.", "cell": "Number 4 of 6. One cell's values scatter about the glass's.", "atoms_in_the_cell": {"Hf": 8, "Lu": 4, "O": 66, "Ti": 6, "Zr": 16}, "structure": {"method": "A learned potential's quench, last relaxed in r²SCAN+rVV10 by our DFT code.", "cubic_cell_side_angstrom": 10.838, "positions_angstrom": {"Hf": [[2.0, 7.66, 6.11], [4.98, 1.29, 1.09], [4.86, 4.86, 7.61], [8.7, 10.12, 10.26], [4.74, 0.23, 5.82], [6.11, 1.95, 8.87], [6.47, 8.44, 5.26], [6.33, 5.18, 10.74]], "Lu": [[7.43, 5.43, 4.83], [0.47, 4.18, 9.57], [2.66, 4.24, 1.14], [0.94, 7.68, 0.67]], "O": [[3.18, 6.15, 7.33], [3.17, 1.17, 6.73], [6.2, 2.77, 0.07], [7.73, 6.18, 9.38], [2.85, 7.24, 4.27], [9.09, 0.46, 1.1], [3.72, 2.49, 2.11], [6.65, 3.96, 8.76], [8.22, 7.45, 4.56], [1.95, 9.66, 5.16], [0.46, 4.49, 0.83], [1.49, 9.08, 2.41], [1.66, 2.8, 5.14], [10.26, 6.8, 2.11], [7.28, 9.27, 9.17], [5.62, 8.15, 7.11], [1.64, 3.46, 7.84], [6.7, 1.67, 2.44], [8.02, 5.55, 2.78], [5.7, 6.7, 4.36], [6.66, 9.0, 3.02], [6.59, 6.87, 1.05], [2.19, 6.34, 1.86], [9.62, 10.79, 8.37], [2.68, 8.69, 7.71], [0.45, 0.9, 3.96], [4.46, 2.96, 8.18], [2.2, 2.99, 10.28], [10.72, 4.47, 3.71], [4.38, 1.11, 10.0], [7.89, 1.23, 9.7], [4.3, 7.94, 2.16], [2.84, 4.6, 3.43], [10.36, 8.97, 10.23], [10.03, 2.35, 10.07], [6.52, 10.74, 0.71], [0.17, 7.7, 4.69], [6.72, 10.47, 5.43], [2.07, 8.77, 10.1], [5.79, 3.99, 3.74], [8.28, 4.35, 0.4], [9.46, 3.93, 8.23], [4.68, 5.07, 1.22], [1.35, 0.48, 8.2], [8.26, 3.45, 4.93], [4.58, 9.25, 4.92], [9.26, 2.77, 2.4], [1.21, 5.7, 5.71], [1.68, 6.14, 9.91], [4.27, 10.38, 1.78], [8.25, 8.85, 6.59], [10.41, 10.1, 5.82], [8.52, 0.99, 4.29], [9.01, 6.07, 6.58], [5.43, 0.16, 7.82], [6.52, 5.4, 6.75], [8.05, 8.88, 0.92], [3.87, 4.11, 5.87], [3.44, 0.71, 4.19], [7.71, 1.7, 7.36], [0.24, 7.94, 7.32], [5.48, 1.97, 5.16], [4.76, 8.53, 9.96], [4.79, 5.79, 9.42], [10.23, 1.78, 6.4], [9.27, 9.32, 3.13]], "Ti": [[6.86, 2.57, 4.1], [9.35, 1.95, 8.38], [5.68, 9.25, 8.49], [2.09, 4.24, 6.28], [8.03, 5.15, 8.03], [9.58, 7.7, 6.1]], "Zr": [[10.1, 2.55, 4.34], [8.23, 7.53, 2.44], [2.84, 1.83, 8.81], [8.27, 2.32, 0.57], [1.12, 6.13, 3.57], [4.35, 6.11, 3.0], [3.71, 2.78, 4.15], [7.83, 10.66, 2.55], [1.33, 0.77, 5.96], [5.74, 8.8, 0.95], [0.76, 9.44, 8.66], [3.34, 9.42, 3.31], [8.59, 0.09, 6.28], [0.19, 9.71, 3.84], [3.19, 7.24, 9.16], [9.66, 4.71, 1.91]]}}, "density": {"method": "The volume that VASP's r²SCAN+rVV10 gave after the learned potential's quench.", "known_error": "It was 4% from the measured density (root mean square) in 45 oxide glasses and dense films.", "g_per_cm3": 6.43}, "thermal_conductivity": {"method": "Calculated by the harmonic theory of Allen and Feldman, in r²SCAN+rVV10 without spin, by our plane-wave PAW DFT code. That relaxed the cell's atoms again at its volume, to 0.003 eV/Å, and found its force constants by perturbation theory, at 500 eV and Γ. They were interpolated to 4×4×4 wavevectors, with the long-ranged forces of the Born charges. A mode's diffusivity sums its couplings to the others by the heat flux, and we gave that sum's delta function a Gaussian's standard deviation of 1.1 meV, which is four spacings of the lower half of the modes. The modes have Bose–Einstein statistics, and the structure is frozen at every temperature. Anharmonicity, the long free paths of sound waves, any electrons' heat and a film's interfaces are left out.", "known_error": "It usually reads low, and it failed its check on films. For about 55 bulk oxide glasses at room temperature, it gave a median 0.8 of the measured value, and 0.65 to 1.1 for eight in ten. About a quarter of those were measured as diffusivities, which we multiplied by our own heat capacities. For 19 oxide and nitride films the median was 0.8 too, but that range was 0.5 to 1.6, and it predicted the changes between one laboratory's films no better than assuming none. In–Zn and In–Ga–Zn oxides read 0.45 to 0.75, and no oxide of Hf or Zr could be checked. Other temperatures are nearly unchecked, and the cold values can be much lower still, as Si₃N₄'s was at 100 K.", "at_300_k_w_per_m_k": 0.889, "along_x_y_and_z_at_300_k_w_per_m_k": [0.865, 0.939, 0.863], "by_temperature_w_per_m_k": {"100 K": 0.419, "150 K": 0.596, "200 K": 0.727, "250 K": 0.822, "300 K": 0.889, "400 K": 0.973, "500 K": 1.02, "600 K": 1.05}}, "dielectric_response": {"method": "Perturbation theory in r²SCAN+rVV10 by our DFT code, on a shifted 2×2×2 mesh, with the ions' part from the harmonic modes at Γ. One soft mode can dominate that part in a cell.", "known_error": "These weren't themselves checked against measurements. In 356 oxide cells both constants were a median 2% above those of a method in VASP, whose static constant erred by about 25% against measured oxides. That one was 1.6 to 1.8 times too high for five of nine films with much La or Zr, and only 0.4 to 0.6 of the four highest measured constants, those of Nb₂O₅, SrTa₂O₆, LaLuO₃ and a bismuth borate.", "electronic_dielectric_constant": 4.48, "static_dielectric_constant": 20.5, "mean_born_charges_e": {"Hf": 5.07, "Lu": 3.92, "O": -2.49, "Ti": 4.46, "Zr": 5.07}}, "run_times": ["r²SCAN+rVV10 relaxation, perturbation theory with a field and Allen–Feldman sums in our DFT code (100 atoms): 700 s on 16 vCPUs (AMD EPYC)."]}